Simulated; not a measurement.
{"subject": "A step of wet etching: the Ge–O bond of Ge(OH)₃–OSiH₃, attacked in water by H₃O⁺ (hydrolysis), with 6 further water molecules", "context": "The cluster is a free molecule that stands for one site of SiGe's oxide, with no lattice to hold it. The etchant is met in acid baths. Clusters and etchants are crossed systematically, so this needn't be a workable etch, and one step's rate isn't a film's etch rate.", "cluster_smiles": "[OH][Ge:1]([OH])([OH])[O:2][SiH3]", "etchant_smiles": "[OH3+:3]", "numbered_atoms": "1 is the centre, 2 leaves it, and 3 or an atom like it attacks. Protons on N, O, S and halogens are free to move, so the names are of the starting forms.", "total_charge": 1, "method": {"search": "A learned potential (OrbMol-v2), with a correction for the solvent that we fitted to DFT, searched at random for the complexes, intermediates and saddles, with protons passing directly or by way of the other molecules. It kept only paths on which the named etchant breaks the named bond, though a water may bind the centre too, and which leave the cluster's other bonds whole. So an attack by another of the molecules, on another bond or on a capping group may be faster. Most of that search ran on a quicker network that we taught to copy the potential, which then refined the lowest. All structures are closed shells, so no path by way of radicals, or of the solid's own electrons and holes, was searched.", "structures_and_vibrations": "B3LYP-D4 in PySCF, in a C-PCM continuum of water with SMD's radii (but at least 2 Å for metals), then converged the lowest candidates, followed each saddle downhill to both its ends by relaxations in short steps, and gave the vibrations, by differences of its forces. Its basis is def2-SVP on H to F, and def2-TZVP on heavier atoms without the main groups' f functions, with diffuse functions on N, chalcogens and halogens. Every structure, vibration and energy here is from DFT or beyond. ", "energies": "Final energies are single points by PySCF, in the def2-TZVPD basis with density fitting, in SMD's continuum of water at 25 °C, with SMD18's radii for Br and I and at least 2 Å for each metal. Elements past Kr have def2's scalar-relativistic core potentials, and there is no other relativity, no spin–orbit coupling and no counterpoise correction. The second continuum is C-PCM, with 1.2 times the van der Waals radii (1.32 Å for H, and at least 2.4 Å for metals) and no surface tensions. The values in a vacuum are on the same structures. There most ions with two or more negative charges don't bind their last electrons, which only the basis holds in. CCSD(T) is a composite estimate of its basis limit in a vacuum, with ωB97M-V's solvation energy added: Hartree–Fock in quadruple zeta, MP2's correlation extrapolated from triple and quadruple zeta (both by PySCF), and Psi4's DLPNO-CCSD(T) less its local MP2 in triple zeta, with its normal cut-offs, but for a tight one on pairs and looser ones on triples. The bases are jun-cc-pV(n+d)Z for H, B to F and Al to Cl, cc-pwCVnZ for the d block, and aug-cc-pwCVnZ less its highest diffuse shell for the heavier p block, with core potentials from Cu on. The d block's outer cores and the heavier p block's d shells are correlated, and other cores are frozen. On 14 small reactions of ours, the local approximation was 0.014 eV (0.6% of their mean size) from canonical CCSD(T) on average, and at most 0.04 eV (3%), and bound every complex a little too weakly.", "charges_and_bond_orders": "Charges, Wiberg's bond orders (both in intrinsic atomic orbitals) and frontier levels are ωB97M-V's in SMD. Atoms are numbered by their lines in that point's own structure, and angles are in degrees.", "free_energies": "A free energy adds to each method's energy the zero-point and thermal terms of a rigid rotor and harmonic oscillator, with Grimme's free-rotor entropy for soft modes, at 1 mol/L. Each state is the lowest arrangement that was found for it, with no symmetry number or entropy of conformers, so values are for one bond. Changes of conformer and of hydrogen bonds, the moves of protons away from an intermediate's centre or within the reactants' and products' complexes, and a metal's uptake of water are all taken to be fast.", "barriers_and_rates": "The barrier is the largest rise in free energy along the path, from the separate reactants, their complex, or any intermediate that is reached before that rise's top. B3LYP-D4, with estimated thermal terms, judges which minima off the path are so reached. But where such a minimum seemed deep enough to raise the barrier, and its way in lay within about 30 kJ/mol of that top, ωB97M-V at 25 °C settles it for all methods. Every method's barrier is along the path that is lowest by ωB97M-V, which needn't be its own lowest. Rates are Eyring's, with no tunnelling or recrossing. The continuum is that of pure water at 25 °C at every temperature, which is a rough stand-in for a hot or concentrated bath, and its own entropy is counted in the energy. Bringing molecules together costs a gas's entropy here, so a barrier from the separate reactants probably grows too fast with temperature, by roughly 15 kJ/mol in 100 K, and these rates give no reliable activation energy."}, "known_errors": "These calculations missed their check against measurements, in every method. On 31 measured rates of molecules in water, ωB97M-V's barriers are 13 kJ/mol (17%) off on average, which is over a hundredfold in rate. It orders 49 of 53 clearly different pairs of molecules' rates rightly, but its differences are about as far off as the measured ones are large. Against 19 etch rates of Si, Ge and their compounds, each taken as one site's barrier, it's 27 kJ/mol (30%) off, and orders only 16 of 21 clear pairs rightly, so it doesn't predict selectivities. Its 22 activation energies are 30 kJ/mol (51%) too low on average. No molecule tested an oxidation, fluoride's attack on Si, or any bond of Si or Ge but Si–O, and nothing tested HfO₂, ZrO₂, a low-k film or any III–V compound but AlN. H₃O⁺ has to stay beside the bond, and one of its own few waters attacks, so its barrier is probably higher than in a bath. Water's own path also runs in such a bath, so a barrier above water's doesn't mean that this etchant slows the step. In our own tests, three new searches in place of the one, with an earlier and less thorough way of following them up, moved 102 barriers by 4 kJ/mol (6%) on average, 13 of them by over 10, and by at most 26. Converging and vibrating the structures again in a triple-zeta basis on every atom moved 21 smaller cases' barriers by 1.2 kJ/mol (1.4%) on average, and by at most 4. The forces leave out the grid's response. Adding it, on a finer grid, moved 34 structures' free energies by 0.3 kJ/mol on average (0.4% of a typical barrier), and by at most 3.", "separate_reactants": {"about": "The zero of every level is the cluster alone at 1 mol/L, and the etchant together with its waters at 1 mol/L, each in the continuum. The etchant's waters are arranged as in a further search, for forms with fewer hydrogen bonds, whose softer vibrations lower the free energy. ", "cluster": {"centre": "Ge2", "centre's_charge": 1.8, "centre's_neighbours": [{"atoms": "Ge2–O5", "group": "O(Si), which leaves", "length_ang": 1.762, "bond_order": 0.74, "charge": -0.98, "hydrogen_bonds_accepted": 0}, {"atoms": "Ge2–O1", "group": "OH", "length_ang": 1.772, "bond_order": 0.78, "charge": -0.86, "hydrogen_bonds_accepted": 0, "angle_from_the_leaving_atom": 102}, {"atoms": "Ge2–O3", "group": "OH", "length_ang": 1.771, "bond_order": 0.78, "charge": -0.87, "hydrogen_bonds_accepted": 0, "angle_from_the_leaving_atom": 113}, {"atoms": "Ge2–O4", "group": "OH", "length_ang": 1.771, "bond_order": 0.78, "charge": -0.87, "hydrogen_bonds_accepted": 0, "angle_from_the_leaving_atom": 112}], "highest_filled_eV": -11.138, "lowest_empty_eV": 0.47, "imaginary_modes_counted_as_real_per_cm": ["2i"]}, "etchant_with_its_waters": {"molecules": "H₃O⁺ + 6 H₂O", "highest_filled_eV": -11.662, "imaginary_modes_counted_as_real_per_cm": ["61i", "9i"]}}, "mechanism": "associative: the centre takes a new group, and the bond breaks afterwards", "lowest_path_found": [{"point": "the reactants' complex", "molecules": "GeSiH₆O₄ + H₃O⁺ + 6 H₂O", "energy_without_thermal_terms_by_ωB97M-V_kJ_per_mol": -72.1, "centre": "Ge2", "centre's_charge": 1.78, "centre's_neighbours": [{"atoms": "Ge2–O5", "group": "O(Si), which leaves", "length_ang": 1.762, "bond_order": 0.75, "charge": -0.97, "hydrogen_bonds_accepted": 0}, {"atoms": "Ge2–O1", "group": "OH", "length_ang": 1.778, "bond_order": 0.76, "charge": -0.85, "hydrogen_bonds_accepted": 1, "angle_from_the_leaving_atom": 105}, {"atoms": "Ge2–O3", "group": "OH", "length_ang": 1.776, "bond_order": 0.76, "charge": -0.85, "hydrogen_bonds_accepted": 1, "angle_from_the_leaving_atom": 110}, {"atoms": "Ge2–O4", "group": "OH", "length_ang": 1.763, "bond_order": 0.81, "charge": -0.88, "hydrogen_bonds_accepted": 0, "angle_from_the_leaving_atom": 107}]}, {"point": "saddle 1", "what": "Between the two ends of its descents, Ge2–O13 forms.", "unstable_mode_per_cm": "76i", "that_mode_mostly_changes": ["Ge2–O13"], "free_energy_at_25_C_kJ_per_mol": {"ωB97M-V": 42.3, "PBE0-D3(BJ)": 40.7, "r²SCAN-D4": 34.1, "LC-ωPBE-D3(BJ)": 50.3, "ωB97M-V in C-PCM": 43.2}, "energy_without_thermal_terms_by_ωB97M-V_kJ_per_mol": -49.7, "centre": "Ge2", "centre's_charge": 1.77, "centre's_neighbours": [{"atoms": "Ge2–O5", "group": "O(Si), which leaves", "length_ang": 1.779, "bond_order": 0.71, "charge": -0.97, "hydrogen_bonds_accepted": 1}, {"atoms": "Ge2–O1", "group": "OH", "length_ang": 1.78, "bond_order": 0.75, "charge": -0.83, "hydrogen_bonds_accepted": 1, "angle_from_the_leaving_atom": 101}, {"atoms": "Ge2–O3", "group": "OH", "length_ang": 1.771, "bond_order": 0.79, "charge": -0.85, "hydrogen_bonds_accepted": 0, "angle_from_the_leaving_atom": 104}, {"atoms": "Ge2–O4", "group": "OH", "length_ang": 1.772, "bond_order": 0.76, "charge": -0.82, "hydrogen_bonds_accepted": 1, "angle_from_the_leaving_atom": 102}, {"atoms": "Ge2–O13", "group": "OH₂", "length_ang": 2.804, "bond_order": 0.08, "charge": -0.78, "hydrogen_bonds_accepted": 0, "angle_from_the_leaving_atom": 169}]}, {"point": "intermediate 1", "what": "an adduct", "molecules": "GeSiH₈O₅ + H₃O⁺ + 5 H₂O", "free_energy_at_25_C_kJ_per_mol": {"ωB97M-V": 42.3, "PBE0-D3(BJ)": 42.2, "r²SCAN-D4": 30.7, "LC-ωPBE-D3(BJ)": 51.4, "ωB97M-V in C-PCM": 49.5}, "energy_without_thermal_terms_by_ωB97M-V_kJ_per_mol": -60.1, "centre": "Ge2", "centre's_charge": 1.74, "centre's_neighbours": [{"atoms": "Ge2–O5", "group": "O(Si), which leaves", "length_ang": 1.827, "bond_order": 0.62, "charge": -0.98, "hydrogen_bonds_accepted": 1}, {"atoms": "Ge2–O1", "group": "OH", "length_ang": 1.796, "bond_order": 0.72, "charge": -0.83, "hydrogen_bonds_accepted": 1, "angle_from_the_leaving_atom": 94}, {"atoms": "Ge2–O3", "group": "OH", "length_ang": 1.783, "bond_order": 0.76, "charge": -0.86, "hydrogen_bonds_accepted": 0, "angle_from_the_leaving_atom": 96}, {"atoms": "Ge2–O4", "group": "OH", "length_ang": 1.793, "bond_order": 0.73, "charge": -0.82, "hydrogen_bonds_accepted": 1, "angle_from_the_leaving_atom": 94}, {"atoms": "Ge2–O13", "group": "OH₂", "length_ang": 2.192, "bond_order": 0.3, "charge": -0.71, "hydrogen_bonds_accepted": 0, "angle_from_the_leaving_atom": 176}]}, {"point": "saddle 2", "what": "Between the two ends of its descents, H21 moves from O9 to O5 and H26 moves from O12 to O9.", "unstable_mode_per_cm": "618i", "that_mode_mostly_changes": ["O5–H21", "O9–H21"], "free_energy_at_25_C_kJ_per_mol": {"ωB97M-V": 42.3, "PBE0-D3(BJ)": 42.1, "r²SCAN-D4": 29.6, "LC-ωPBE-D3(BJ)": 47.1, "ωB97M-V in C-PCM": 49.9}, "energy_without_thermal_terms_by_ωB97M-V_kJ_per_mol": -39.9, "note": "By ωB97M-V, with the thermal terms, it lies under a neighbouring minimum, and so is no barrier from that side.", "centre": "Ge2", "centre's_charge": 1.74, "centre's_neighbours": [{"atoms": "Ge2–O5", "group": "OH(Si), which leaves", "length_ang": 1.937, "bond_order": 0.47, "charge": -0.88, "hydrogen_bonds_accepted": 0}, {"atoms": "Ge2–O1", "group": "OH", "length_ang": 1.785, "bond_order": 0.76, "charge": -0.85, "hydrogen_bonds_accepted": 0, "angle_from_the_leaving_atom": 88}, {"atoms": "Ge2–O3", "group": "OH", "length_ang": 1.787, "bond_order": 0.75, "charge": -0.85, "hydrogen_bonds_accepted": 1, "angle_from_the_leaving_atom": 94}, {"atoms": "Ge2–O4", "group": "OH", "length_ang": 1.798, "bond_order": 0.72, "charge": -0.84, "hydrogen_bonds_accepted": 1, "angle_from_the_leaving_atom": 89}, {"atoms": "Ge2–O10", "group": "OH₂", "length_ang": 1.998, "bond_order": 0.43, "charge": -0.71, "hydrogen_bonds_accepted": 0, "angle_from_the_leaving_atom": 177}], "other_changing_bonds": [{"atoms": "O5–H21", "length_ang": 1.208, "bond_order": 0.41}, {"atoms": "O9–H21", "length_ang": 1.21, "bond_order": 0.42}, {"atoms": "O9–H26", "length_ang": 1.029, "bond_order": 0.65}, {"atoms": "O12–H26", "length_ang": 1.544, "bond_order": 0.19}]}, {"point": "intermediate 2", "what": "an adduct", "molecules": "GeSiH₉O₅⁺ + 6 H₂O", "free_energy_at_25_C_kJ_per_mol": {"ωB97M-V": 45.1, "PBE0-D3(BJ)": 47.2, "r²SCAN-D4": 37.3, "LC-ωPBE-D3(BJ)": 52.2, "ωB97M-V in C-PCM": 47.6}, "energy_without_thermal_terms_by_ωB97M-V_kJ_per_mol": -44.8, "centre": "Ge2", "centre's_charge": 1.75, "centre's_neighbours": [{"atoms": "Ge2–O5", "group": "OH(Si), which leaves", "length_ang": 2.004, "bond_order": 0.4, "charge": -0.84, "hydrogen_bonds_accepted": 0}, {"atoms": "Ge2–O1", "group": "OH", "length_ang": 1.767, "bond_order": 0.79, "charge": -0.86, "hydrogen_bonds_accepted": 0, "angle_from_the_leaving_atom": 85}, {"atoms": "Ge2–O3", "group": "OH", "length_ang": 1.796, "bond_order": 0.72, "charge": -0.83, "hydrogen_bonds_accepted": 1, "angle_from_the_leaving_atom": 90}, {"atoms": "Ge2–O4", "group": "OH", "length_ang": 1.792, "bond_order": 0.73, "charge": -0.84, "hydrogen_bonds_accepted": 1, "angle_from_the_leaving_atom": 88}, {"atoms": "Ge2–O10", "group": "OH₂", "length_ang": 1.951, "bond_order": 0.47, "charge": -0.7, "hydrogen_bonds_accepted": 0, "angle_from_the_leaving_atom": 179}]}, {"point": "saddle 3", "what": "Between the two ends of its descents, Ge2–O5 breaks, H20 moves from O9 to O7 and H26 moves from O8 to O9.", "unstable_mode_per_cm": "370i", "that_mode_mostly_changes": ["O8–H26", "O9–H26"], "free_energy_at_25_C_kJ_per_mol": {"ωB97M-V": 51.8, "PBE0-D3(BJ)": 50.8, "r²SCAN-D4": 38.7, "LC-ωPBE-D3(BJ)": 57.2, "ωB97M-V in C-PCM": 52.8}, "energy_without_thermal_terms_by_ωB97M-V_kJ_per_mol": -32.3, "centre": "Ge2", "centre's_charge": 1.75, "centre's_neighbours": [{"atoms": "Ge2–O5", "group": "OH(Si), which leaves", "length_ang": 2.107, "bond_order": 0.33, "charge": -0.84, "hydrogen_bonds_accepted": 0}, {"atoms": "Ge2–O1", "group": "OH", "length_ang": 1.796, "bond_order": 0.72, "charge": -0.83, "hydrogen_bonds_accepted": 1, "angle_from_the_leaving_atom": 87}, {"atoms": "Ge2–O3", "group": "OH", "length_ang": 1.791, "bond_order": 0.73, "charge": -0.83, "hydrogen_bonds_accepted": 1, "angle_from_the_leaving_atom": 86}, {"atoms": "Ge2–O4", "group": "OH", "length_ang": 1.784, "bond_order": 0.76, "charge": -0.85, "hydrogen_bonds_accepted": 0, "angle_from_the_leaving_atom": 83}, {"atoms": "Ge2–O8", "group": "OH", "length_ang": 1.861, "bond_order": 0.59, "charge": -0.78, "hydrogen_bonds_accepted": 1, "angle_from_the_leaving_atom": 178}], "other_changing_bonds": [{"atoms": "O7–H20", "length_ang": 1.504, "bond_order": 0.21}, {"atoms": "O8–H26", "length_ang": 1.276, "bond_order": 0.35}, {"atoms": "O9–H20", "length_ang": 1.04, "bond_order": 0.63}, {"atoms": "O9–H26", "length_ang": 1.148, "bond_order": 0.48}]}, {"point": "the products' complex", "molecules": "GeH₄O₄ + SiH₄O + H₃O⁺ + 5 H₂O", "energy_without_thermal_terms_by_ωB97M-V_kJ_per_mol": -59.2, "centre": "Ge2", "centre's_charge": 1.79, "centre's_neighbours": [{"atoms": "Ge2–O5", "group": "OH(Si), which leaves", "length_ang": 3.814, "bond_order": 0, "charge": -0.87, "hydrogen_bonds_accepted": 2}, {"atoms": "Ge2–O1", "group": "OH", "length_ang": 1.775, "bond_order": 0.78, "charge": -0.87, "hydrogen_bonds_accepted": 0}, {"atoms": "Ge2–O3", "group": "OH", "length_ang": 1.786, "bond_order": 0.73, "charge": -0.84, "hydrogen_bonds_accepted": 1}, {"atoms": "Ge2–O4", "group": "OH", "length_ang": 1.761, "bond_order": 0.81, "charge": -0.88, "hydrogen_bonds_accepted": 0}, {"atoms": "Ge2–O10", "group": "OH", "length_ang": 1.775, "bond_order": 0.76, "charge": -0.85, "hydrogen_bonds_accepted": 1}]}], "barrier": {"range_over_the_methods_kJ_per_mol": 18.5, "that_range_as_percent_of_ωB97M-V's_barrier": 36, "by_ωB97M-V_it_runs": "from the separate reactants to saddle 3", "its_parts_by_ωB97M-V_kJ_per_mol": {"energy_in_a_vacuum": -67.6, "the_continuum": 35.3, "zero_point_energy": 11.2, "thermal_enthalpy": -9.4, "minus_T_times_entropy": 82.4}, "the_same_rise_by_the_structures'_B3LYP-D4_kJ_per_mol": 49.3}, "rates": [{"celsius": 25, "barrier_by_ωB97M-V_kJ_per_mol": 51.8, "log10_of_the_rate_per_second_with_1_mol_per_L_of_etchant": {"ωB97M-V": 3.7, "PBE0-D3(BJ)": 3.9, "r²SCAN-D4": 6.0, "LC-ωPBE-D3(BJ)": 2.8, "ωB97M-V in C-PCM": 3.5}, "log10_of_the_dilute_rate_constant_from_the_separate_reactants_by_ωB97M-V_L_per_mol_s": 3.7}, {"celsius": 80, "barrier_by_ωB97M-V_kJ_per_mol": 66.3, "log10_of_the_rate_per_second_with_1_mol_per_L_of_etchant": {"ωB97M-V": 3.1, "PBE0-D3(BJ)": 3.2, "r²SCAN-D4": 5.0, "LC-ωPBE-D3(BJ)": 2.3, "ωB97M-V in C-PCM": 2.9}}, {"celsius": 160, "barrier_by_ωB97M-V_kJ_per_mol": 87.2, "log10_of_the_rate_per_second_with_1_mol_per_L_of_etchant": {"ωB97M-V": 2.4, "PBE0-D3(BJ)": 2.6, "r²SCAN-D4": 4.0, "LC-ωPBE-D3(BJ)": 1.8, "ωB97M-V in C-PCM": 2.3}}], "another_path": {"mechanism": "associative: the centre takes a new group, and the bond breaks afterwards", "points": ["the reactants' complex", "saddle 1", "intermediate 1", {"point": "saddle 4", "what": "Between the two ends of its descents, H21 moves from O12 to O5 and H26 moves from O8 to O9.", "unstable_mode_per_cm": "587i", "that_mode_mostly_changes": ["O9–H26", "O8–H26"], "free_energy_at_25_C_kJ_per_mol": {"ωB97M-V": 47.0, "PBE0-D3(BJ)": 47.1, "r²SCAN-D4": 33.4, "LC-ωPBE-D3(BJ)": 54.0, "ωB97M-V in C-PCM": 51.1}, "energy_without_thermal_terms_by_ωB97M-V_kJ_per_mol": -38.7, "note": "By ωB97M-V, with the thermal terms, it lies under a neighbouring minimum, and so is no barrier from that side.", "centre": "Ge2", "centre's_charge": 1.74, "centre's_neighbours": [{"atoms": "Ge2–O5", "group": "OH(Si), which leaves", "length_ang": 2.016, "bond_order": 0.39, "charge": -0.84, "hydrogen_bonds_accepted": 0}, {"atoms": "Ge2–O1", "group": "OH", "length_ang": 1.789, "bond_order": 0.74, "charge": -0.84, "hydrogen_bonds_accepted": 1, "angle_from_the_leaving_atom": 87}, {"atoms": "Ge2–O3", "group": "OH", "length_ang": 1.787, "bond_order": 0.75, "charge": -0.85, "hydrogen_bonds_accepted": 1, "angle_from_the_leaving_atom": 91}, {"atoms": "Ge2–O4", "group": "OH", "length_ang": 1.788, "bond_order": 0.75, "charge": -0.85, "hydrogen_bonds_accepted": 0, "angle_from_the_leaving_atom": 84}, {"atoms": "Ge2–O8", "group": "OH₂", "length_ang": 1.929, "bond_order": 0.51, "charge": -0.76, "hydrogen_bonds_accepted": 0, "angle_from_the_leaving_atom": 177}], "other_changing_bonds": [{"atoms": "O5–H21", "length_ang": 1.065, "bond_order": 0.58}, {"atoms": "O8–H26", "length_ang": 1.209, "bond_order": 0.42}, {"atoms": "O9–H26", "length_ang": 1.209, "bond_order": 0.42}, {"atoms": "O12–H21", "length_ang": 1.426, "bond_order": 0.25}]}, {"point": "intermediate 3", "what": "an adduct", "molecules": "GeSiH₈O₅ + H₃O⁺ + 5 H₂O", "free_energy_at_25_C_kJ_per_mol": {"ωB97M-V": 52.9, "PBE0-D3(BJ)": 49.0, "r²SCAN-D4": 38.6, "LC-ωPBE-D3(BJ)": 58.0, "ωB97M-V in C-PCM": 53.9}, "energy_without_thermal_terms_by_ωB97M-V_kJ_per_mol": -45.0, "centre": "Ge2", "centre's_charge": 1.74, "centre's_neighbours": [{"atoms": "Ge2–O5", "group": "OH(Si), which leaves", "length_ang": 2.071, "bond_order": 0.35, "charge": -0.85, "hydrogen_bonds_accepted": 0}, {"atoms": "Ge2–O1", "group": "OH", "length_ang": 1.791, "bond_order": 0.74, "charge": -0.86, "hydrogen_bonds_accepted": 0, "angle_from_the_leaving_atom": 83}, {"atoms": "Ge2–O3", "group": "OH", "length_ang": 1.804, "bond_order": 0.71, "charge": -0.83, "hydrogen_bonds_accepted": 1, "angle_from_the_leaving_atom": 86}, {"atoms": "Ge2–O4", "group": "OH", "length_ang": 1.847, "bond_order": 0.64, "charge": -0.86, "hydrogen_bonds_accepted": 1, "angle_from_the_leaving_atom": 176}, {"atoms": "Ge2–O8", "group": "OH", "length_ang": 1.806, "bond_order": 0.7, "charge": -0.83, "hydrogen_bonds_accepted": 1, "angle_from_the_leaving_atom": 84}]}, {"point": "saddle 5", "what": "Between the two ends of its descents, Ge2–O5 breaks.", "unstable_mode_per_cm": "58i", "that_mode_mostly_changes": ["Ge2–O5"], "free_energy_at_25_C_kJ_per_mol": {"ωB97M-V": 51.7, "PBE0-D3(BJ)": 51.2, "r²SCAN-D4": 42.5, "LC-ωPBE-D3(BJ)": 58.9, "ωB97M-V in C-PCM": 52.2}, "energy_without_thermal_terms_by_ωB97M-V_kJ_per_mol": -42.2, "note": "By ωB97M-V, with the thermal terms, it lies under a neighbouring minimum, and so is no barrier from that side.", "centre": "Ge2", "centre's_charge": 1.75, "centre's_neighbours": [{"atoms": "Ge2–O5", "group": "OH(Si), which leaves", "length_ang": 2.429, "bond_order": 0.17, "charge": -0.87, "hydrogen_bonds_accepted": 0}, {"atoms": "Ge2–O1", "group": "OH", "length_ang": 1.791, "bond_order": 0.73, "charge": -0.83, "hydrogen_bonds_accepted": 1, "angle_from_the_leaving_atom": 78}, {"atoms": "Ge2–O3", "group": "OH", "length_ang": 1.783, "bond_order": 0.76, "charge": -0.85, "hydrogen_bonds_accepted": 0, "angle_from_the_leaving_atom": 77}, {"atoms": "Ge2–O4", "group": "OH", "length_ang": 1.811, "bond_order": 0.69, "charge": -0.84, "hydrogen_bonds_accepted": 1, "angle_from_the_leaving_atom": 174}, {"atoms": "Ge2–O8", "group": "OH", "length_ang": 1.772, "bond_order": 0.77, "charge": -0.84, "hydrogen_bonds_accepted": 1, "angle_from_the_leaving_atom": 85}]}, "the products' complex"], "barrier_at_25_C_kJ_per_mol": {"ωB97M-V": 52.9, "PBE0-D3(BJ)": 51.2, "r²SCAN-D4": 42.5, "LC-ωPBE-D3(BJ)": 58.9, "ωB97M-V in C-PCM": 53.9}}, "net_reaction": {"about": "That bond's reaction with the neutral reagent, between separate molecules in the continuum with no explicit water, each at 1 mol/L but for water, which is pure. Against eight measured equilibria, ωB97M-V's net reactions are 28 kJ/mol (109%) too favourable for the four in which HF replaces a borate's OH, and 6 (47%) off on average for the rest.", "smiles": "O + [OH][Ge]([OH])([OH])[O][SiH3] >> O[SiH3] + [OH][Ge]([OH])([OH])[OH]", "free_energy_at_25_C_kJ_per_mol": {"ωB97M-V": 0.3, "PBE0-D3(BJ)": 0.3, "r²SCAN-D4": -0.8, "LC-ωPBE-D3(BJ)": 1.9, "CCSD(T)": 1.5, "ωB97M-V in C-PCM": 1.9}, "energy_without_thermal_terms_by_ωB97M-V_kJ_per_mol": 11.6}, "other_saddles_or_held_points": {"about": "These are the structures' own B3LYP-D4 energies, with no thermal terms, above the reactants' complex. None is on the paths above.", "list": [{"between": ["intermediate 1", "an adduct"], "is_a_saddle": true, "energy_kJ_per_mol": 40.4, "changing_bonds_ang": ["O–H 1.50", "O–H 1.04", "O–H 1.16", "O–H 1.27"]}, {"between": ["intermediate 3", "intermediate 2"], "is_a_saddle": true, "energy_kJ_per_mol": 50.5, "changing_bonds_ang": ["O–H 1.24", "O–H 1.18"]}, {"between": ["the products' complex", "an adduct"], "is_a_saddle": true, "energy_kJ_per_mol": 61.4, "changing_bonds_ang": ["Ge–O 2.02", "O–H 1.20", "O–H 1.21"]}]}, "starts_in_the_search": 9541, "series": ["Ge–OSiH₃, with OH or F on the centre, in which what changes is the number of F groups on the centre", "Ge(OH)₃–OSiH₃ with each etchant"], "structures_ang": {"the separate cluster": ["O 1.865 -1.162 -1.121", "Ge 0.266 -0.451 -0.840", "O -0.191 0.815 -1.991", "O -1.086 -1.580 -1.021", "O 0.420 0.152 0.808", "Si -0.483 0.978 1.921", "H 1.944 -1.561 -2.004", "H 0.478 1.516 -2.065", "H -0.996 -2.368 -0.460", "H -0.630 2.396 1.510", "H 0.240 0.899 3.210", "H -1.827 0.366 2.054"], "the reactants' complex": ["O 1.754 0.695 -0.330", "Ge 1.105 -0.682 -1.249", "O -0.662 -0.829 -1.142", "O 1.817 -2.220 -0.769", "O 1.589 -0.388 -2.918", "Si 0.846 -0.098 -4.367", "O 1.642 0.032 2.327", "O -2.466 0.486 1.740", "O -1.579 -2.047 1.117", "O -2.054 1.462 -0.835", "O -0.357 1.692 2.400", "O 0.132 2.822 0.104", "O 0.989 -2.531 1.838", "H 1.826 0.481 0.635", "H -1.152 0.038 -1.106", "H 1.590 -2.436 0.171", "H 0.081 -1.290 -4.807", "H 1.915 0.204 -5.345", "H -0.078 1.058 -4.254", "H 2.369 0.141 2.959", "H 1.444 -0.941 2.277", "H 0.403 1.019 2.457", "H -2.543 0.830 0.820", "H -2.238 -0.468 1.620", "H -2.217 -2.757 0.953", "H -1.297 -1.718 0.226", "H -1.368 2.138 -0.631", "H -2.596 1.823 -1.553", "H -0.162 2.245 1.571", "H -1.239 1.162 2.179", "H 0.813 2.166 -0.194", "H 0.518 3.705 -0.004", "H 1.169 -3.291 2.412", "H 0.009 -2.502 1.697"], "saddle 1": ["O 1.284 1.328 -0.127", "Ge 1.009 -0.046 -1.224", "O 1.466 0.231 -2.913", "O -0.497 -0.957 -1.015", "O 2.220 -1.208 -0.631", "Si 3.465 -2.063 -1.319", "O -0.980 -1.740 1.386", "O -2.741 1.715 0.030", "O 0.954 1.025 2.562", "O -1.700 0.563 2.332", "O 1.459 -1.656 2.095", "O -2.868 -0.209 -1.912", "O -0.695 2.102 -1.807", "H 0.759 2.084 -0.451", "H 0.913 0.904 -3.343", "H -1.341 -0.611 -1.436", "H 4.022 -2.923 -0.250", "H 2.965 -2.898 -2.437", "H 4.509 -1.139 -1.824", "H -0.855 -1.488 0.404", "H -0.002 -1.795 1.738", "H -1.366 -0.900 1.814", "H -2.404 1.362 0.888", "H -3.383 2.404 0.255", "H 1.417 1.698 3.083", "H 1.139 1.230 1.612", "H -0.780 0.867 2.549", "H -2.212 0.620 3.153", "H 1.863 -1.582 1.205", "H 1.445 -0.727 2.427", "H -3.048 0.451 -1.202", "H -3.487 -0.939 -1.753", "H -1.467 2.043 -1.198", "H -1.065 2.253 -2.689"], "intermediate 1": ["O 1.209 1.340 -0.020", "Ge 0.831 0.111 -1.274", "O 1.570 0.259 -2.890", "O -0.566 -0.997 -1.086", "O 2.041 -1.093 -0.625", "Si 3.360 -1.807 -1.306", "O -1.017 -1.750 1.323", "O -2.465 1.833 -0.047", "O 0.969 0.939 2.655", "O -1.680 0.580 2.279", "O 1.423 -1.721 1.997", "O -3.073 -0.255 -1.760", "O -0.594 1.640 -1.936", "H 0.796 2.198 -0.206", "H 1.187 0.967 -3.431", "H -1.448 -0.676 -1.420", "H 3.937 -2.710 -0.280", "H 2.990 -2.606 -2.501", "H 4.383 -0.805 -1.698", "H -0.881 -1.505 0.336", "H -0.037 -1.824 1.677", "H -1.384 -0.903 1.746", "H -2.199 1.458 0.829", "H -2.915 2.671 0.138", "H 1.434 1.606 3.181", "H 1.146 1.157 1.705", "H -0.766 0.835 2.571", "H -2.252 0.656 3.059", "H 1.753 -1.536 1.084", "H 1.435 -0.837 2.430", "H -3.120 0.490 -1.121", "H -3.694 -0.920 -1.426", "H -1.294 1.797 -1.236", "H -1.079 1.408 -2.745"], "saddle 2": ["O -1.479 -0.410 2.207", "Ge -0.641 0.185 0.747", "O -0.172 -0.956 -0.545", "O -0.277 1.932 0.536", "O 1.029 -0.023 1.706", "Si 1.282 -0.714 3.212", "O 0.311 0.369 -2.882", "O -3.815 -1.750 -0.365", "O 2.948 0.489 0.329", "O -2.394 0.456 -0.172", "O 2.240 -2.226 -0.401", "O 1.804 2.091 -1.309", "O -2.171 1.458 -2.568", "H -2.446 -0.384 2.134", "H 0.686 -1.426 -0.378", "H -1.043 2.425 0.199", "H 0.654 0.102 4.273", "H 2.754 -0.720 3.387", "H 0.768 -2.099 3.246", "H 0.151 -0.228 -2.108", "H 2.008 0.255 1.054", "H 0.562 -0.204 -3.623", "H -4.645 -1.702 0.136", "H -3.332 -2.496 0.028", "H 3.661 0.931 0.820", "H 2.594 1.148 -0.377", "H -2.329 0.860 -1.102", "H -2.945 -0.383 -0.248", "H 2.795 -1.455 -0.182", "H 2.363 -2.839 0.341", "H 1.417 1.523 -2.015", "H 1.048 2.219 -0.691", "H -2.117 2.426 -2.558", "H -1.269 1.145 -2.829"], "intermediate 2": ["O -0.917 -0.404 1.958", "Ge -0.074 0.110 0.492", "O 0.396 -1.093 -0.755", "O 0.526 1.790 0.314", "O 1.601 -0.288 1.517", "Si 1.733 -0.746 3.139", "O -3.667 -0.640 2.144", "O -3.510 -1.311 -0.508", "O 3.701 0.044 0.206", "O -1.698 0.535 -0.502", "O 1.058 0.158 -3.120", "O 2.657 1.800 -1.514", "O -1.245 1.571 -2.826", "H -1.903 -0.404 1.935", "H 1.153 -1.628 -0.465", "H -0.158 2.379 -0.045", "H 1.127 0.286 4.002", "H 3.191 -0.831 3.382", "H 1.103 -2.064 3.346", "H -3.895 -1.250 2.864", "H 2.500 -0.167 0.967", "H -4.195 0.158 2.309", "H -3.705 -1.229 0.455", "H -3.148 -2.203 -0.624", "H 3.416 0.676 -0.516", "H 3.973 -0.772 -0.244", "H -1.558 0.932 -1.432", "H -2.385 -0.214 -0.570", "H 1.278 -0.430 -3.858", "H 0.846 -0.424 -2.352", "H 2.234 1.267 -2.223", "H 1.919 1.949 -0.882", "H -1.921 1.357 -3.487", "H -0.431 1.084 -3.109"], "saddle 3": ["O 0.371 -0.064 1.799", "Ge -0.924 0.261 0.598", "O -0.486 0.633 -1.099", "O -2.573 0.647 1.159", "O -0.600 2.305 0.993", "Si -1.669 3.475 1.563", "O 2.362 -2.065 -1.095", "O -1.150 -1.560 0.293", "O 0.743 -3.042 0.600", "O -2.026 -2.475 -2.122", "O 2.757 0.250 0.421", "O 1.797 2.845 0.303", "O 0.445 -1.256 -2.865", "H 0.484 0.690 2.399", "H -0.370 1.584 -1.255", "H -3.126 -0.151 1.185", "H -0.887 4.731 1.630", "H -2.148 3.096 2.907", "H -2.797 3.622 0.621", "H 1.445 -2.710 -0.092", "H 0.367 2.581 0.756", "H 1.724 -1.798 -1.808", "H -1.554 -1.804 -0.578", "H 2.606 -1.222 -0.646", "H 0.493 -3.948 0.352", "H -0.167 -2.353 0.471", "H -2.251 -3.418 -2.084", "H -2.785 -2.053 -2.556", "H 1.991 0.025 1.002", "H 3.543 0.158 0.983", "H 2.282 3.403 0.930", "H 2.255 1.967 0.318", "H -0.321 -1.859 -2.781", "H 0.169 -0.497 -2.301"], "the products' complex": ["O -1.686 -0.324 3.433", "Ge -0.740 -0.650 1.967", "O -0.386 0.853 1.070", "O 0.785 -1.407 2.422", "O 2.057 1.167 0.117", "Si 3.099 2.146 0.972", "O -3.978 -0.667 -0.006", "O 2.223 -1.595 0.092", "O 1.592 1.168 -2.579", "O -1.684 -1.792 0.990", "O -0.092 -2.268 -1.238", "O -2.179 1.139 -0.947", "O -0.590 -0.175 -2.554", "H -1.317 0.398 3.969", "H -1.056 1.045 0.363", "H 1.122 1.065 0.469", "H 3.251 1.649 2.361", "H 4.394 2.087 0.260", "H 2.594 3.541 1.005", "H -4.642 -0.383 0.645", "H 1.368 -1.547 1.634", "H -4.466 -1.202 -0.653", "H 3.099 -2.002 0.016", "H 2.355 -0.624 -0.007", "H 1.854 1.194 -1.626", "H 2.309 0.700 -3.035", "H -0.718 -2.218 -0.477", "H -2.541 -1.416 0.667", "H -0.385 -1.058 -2.024", "H 0.793 -2.108 -0.828", "H -2.548 1.991 -1.229", "H -2.942 0.573 -0.666", "H -1.234 0.361 -1.986", "H 0.289 0.359 -2.599"], "saddle 4": ["O -0.093 -0.191 1.478", "Ge -1.195 -0.331 0.075", "O -0.476 -0.418 -1.558", "O -2.960 -0.131 0.275", "O -1.196 1.684 0.020", "Si -2.467 2.739 0.355", "O 1.005 -2.383 2.853", "O -1.263 -2.255 0.196", "O 0.919 -3.284 0.315", "O 0.257 1.785 -3.107", "O 2.392 0.632 0.630", "O 1.017 2.630 -0.613", "O 2.092 -1.471 -1.203", "H 0.137 -1.039 1.919", "H -0.336 0.440 -2.019", "H -3.402 -0.967 0.492", "H -1.865 4.090 0.288", "H -2.993 2.481 1.711", "H -3.527 2.605 -0.664", "H 1.140 -3.082 1.260", "H -0.250 2.113 -0.212", "H 0.506 -2.908 3.500", "H -1.808 -2.662 -0.497", "H 1.813 -2.107 3.314", "H 1.479 -2.657 -0.244", "H -0.191 -2.814 0.222", "H 0.824 1.499 -3.841", "H -0.409 2.363 -3.510", "H 1.551 0.354 1.068", "H 3.033 0.784 1.342", "H 1.660 1.992 -0.214", "H 0.974 2.410 -1.572", "H 2.417 -0.786 -0.578", "H 1.217 -1.113 -1.480"], "intermediate 3": ["O -2.638 -1.928 -0.925", "Ge -1.036 -1.173 -0.658", "O -0.746 0.421 -1.452", "O -0.020 -2.122 -1.875", "O -2.056 -0.098 0.788", "Si -3.565 -0.424 1.454", "O 1.541 1.799 -1.524", "O -0.053 -1.763 0.737", "O 1.561 -0.005 1.949", "O 3.011 0.173 -0.185", "O -0.642 1.674 1.858", "O 2.640 -1.975 -1.493", "O 0.051 3.578 0.038", "H -2.569 -2.673 -1.544", "H -1.331 1.107 -1.092", "H -0.261 -1.924 -2.793", "H -3.705 0.511 2.595", "H -4.628 -0.170 0.459", "H -3.615 -1.821 1.933", "H 0.723 1.239 -1.617", "H 0.581 -2.432 0.428", "H 2.497 0.864 -0.740", "H -1.475 0.661 1.234", "H 0.677 3.090 -0.543", "H 0.946 -0.715 1.619", "H 1.960 -0.339 2.767", "H 2.517 0.107 0.705", "H 2.883 -0.732 -0.678", "H -0.413 2.393 1.212", "H 0.206 1.203 2.025", "H 1.659 -2.063 -1.658", "H 2.901 -2.783 -1.024", "H 0.568 4.302 0.421", "H 1.831 2.018 -2.423"], "saddle 5": ["O 0.263 -1.744 0.667", "Ge -0.739 -1.131 -0.686", "O -2.363 -1.850 -0.846", "O 0.245 -1.904 -1.995", "O -1.920 -0.250 1.246", "Si -3.568 -0.209 1.481", "O 1.632 1.708 -2.135", "O -0.602 0.568 -1.168", "O 2.031 0.161 1.517", "O 3.287 0.360 -0.754", "O -0.255 1.502 2.369", "O -1.384 2.767 0.179", "O 2.921 -2.015 -1.601", "H -0.277 -1.781 1.474", "H -2.385 -2.471 -1.593", "H 0.033 -1.557 -2.876", "H -3.838 0.654 2.657", "H -4.250 0.355 0.293", "H -4.058 -1.580 1.741", "H 1.713 1.547 -3.088", "H -1.024 1.270 -0.605", "H 2.661 0.938 -1.344", "H -1.344 0.399 1.740", "H 3.361 -2.213 -2.442", "H 1.458 -0.603 1.252", "H 2.594 -0.165 2.237", "H 2.865 0.340 0.171", "H 3.200 -0.605 -1.117", "H -0.274 1.672 3.323", "H 0.636 1.127 2.169", "H -2.326 2.937 0.330", "H -1.021 2.518 1.057", "H 1.947 -2.020 -1.796", "H 0.780 1.277 -1.857"]}, "run_times": ["search by a learned potential (OrbMol-v2) plus a model of solvation (34 atoms): 1,188 s on 32 vCPUs (AMD EPYC).", "convergence of saddles, with the descents to their ends, by B3LYP-D4 in C-PCM water, in PySCF, 8 runs (34 atoms): 656 to 1,377 s each on 16 vCPUs (AMD EPYC, Intel Xeon).", "relaxation of the lowest candidates by B3LYP-D4 in C-PCM water, in PySCF, 6 runs (34 atoms): 102 to 856 s each on 16 vCPUs (AMD EPYC, Intel Xeon).", "vibrations by B3LYP-D4 in C-PCM water, in PySCF, 10 runs (34 atoms): 1,032 to 1,865 s each on 32 vCPUs (AMD EPYC, Intel Xeon).", "def2-TZVPD single points in PySCF, in four functionals in SMD water, and in ωB97M-V also in C-PCM and a vacuum, 13 runs (34 atoms): 883 to 1,485 s each on 8 vCPUs (AMD EPYC, Intel Xeon).", "search by a learned potential (OrbMol-v2) plus a model of solvation, 2 runs (12 to 22 atoms): 72 to 898 s each on 16 vCPUs (AMD EPYC).", "relaxation of the lowest candidates by B3LYP-D4 in C-PCM water, in PySCF, 5 runs (3 to 22 atoms): 17 to 307 s each on 4 vCPUs (AMD EPYC, Intel Xeon).", "vibrations by B3LYP-D4 in C-PCM water, in PySCF, 4 runs (3 to 12 atoms): 7 to 275 s each on 4 vCPUs (AMD EPYC).", "vibrations by B3LYP-D4 in C-PCM water, in PySCF (22 atoms): 265 s on 16 vCPUs (AMD EPYC).", "search by a learned potential (OrbMol-v2) plus a model of solvation, 3 runs (3 to 9 atoms): 10 to 198 s each on 4 vCPUs (AMD EPYC, Intel Xeon).", "def2-TZVPD single points in PySCF, in four functionals in SMD water, and in ωB97M-V also in C-PCM and a vacuum, 5 runs (3 to 22 atoms): 18 to 389 s each on 4 vCPUs (AMD EPYC, Intel Xeon)."]}